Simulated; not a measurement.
{"material": "amorphous SiO₂/largely crystalline HfO₂ with an oxide layer of 50% Ac and 50% Sn", "family": "dipole layers between amorphous silica and largely crystalline hafnia", "design": {"dopant": "Ac", "codopant": "Sn", "share": 50}, "added_cations_1e14_per_cm2": {"Ac": 3.63, "Sn": 3.63}, "method": "Learned potentials made this structure. NEP89 quenched the two films, and PET-MAD relaxed them, and then, with every mass set to 25 u, melted the middle of the stack at 5000 K, held it at 3200 K for 4.5 ps, cooled it to 1400 K in 9 ps and then to 100 K, and relaxed it. r²SCAN at 500 eV (PAW, Γ point, dipole correction) then relaxed it for up to 12 steps, towards 0.12 eV/Å. Atoms tagged 0 stayed where the potentials put them, and those tagged 2 moved as one body. The undoped stacks' and crystalline oxides' values were calculated beforehand in the DFT code, with the same PAW files. A threshold shift is the vacuum step of a blank, which is the same stack with a layer of HfO₂, less this stack's.", "check_against_measurements": "This method missed its check: for six elements, differences between mean shifts were 0.32 V off, where 0.25 was allowed and predicting no change gives 0.44. That supports a large change's direction, and not its size. The other quantities are unchecked. No measured shift was compared for Ac. No measured shift was compared for Sn.", "limits": "There is no silicon channel, gate metal or fixed charge, and the layer was put at the interface by hand. The potentials have no explicit long-range electrostatics. PET-MAD's energies favour large dipoles more than r²SCAN's do, so it probably exaggerates differences between layers. The slab's free faces can set its gap. The melt's height is fixed by an assumed volume for each oxide, which the added thickness mostly repeats.", "note": "This is one small glass. Its step scatters from glass to glass by 0.6 to 1.2 V, depending on the layer, so only the mean of many is a prediction. A state's shares are as the DFT code divides it among the atoms, and another division would give other shares.", "zero_of_the_shifts": "The blank only adds HfO₂ to HfO₂, which should shift nothing, yet its vacuum step lies 0.26 ± 0.05 V from that of the stack with no layer, for an unknown cause. So the zero of these shifts is unsure by about that much, and those from the blank were mostly more negative than the measured ones.", "threshold_shift_of_all_cells_V": {"mean": -0.503, "standard_error": 0.077, "cells": 111, "mean_from_the_stack_with_no_layer": -0.244}, "r2SCAN": {"vacuum_step_hafnia_less_silica_eV": -2.946, "slab_gap_eV": 1.835, "highest_filled_state_shares": {"Si": 0.03, "O": 0.94, "Hf": 0.0, "Ac": 0.03, "Sn": 0.0}, "lowest_empty_state_shares": {"Si": 0.02, "O": 0.59, "Hf": 0.04, "Ac": 0.01, "Sn": 0.34}, "threshold_shift_V": 1.573, "largest_force_left_eV_per_angstrom": 0.741, "dopants": {"Ac": {"effective_coordination_number": 5.44, "oxygen_bond_angstrom": 2.497, "share_of_its_oxygens_on_Si": 0.44, "share_of_its_oxygens_on_Hf": 0.44}, "Sn": {"effective_coordination_number": 4.92, "oxygen_bond_angstrom": 2.042, "share_of_its_oxygens_on_Si": 0.21, "share_of_its_oxygens_on_Hf": 0.68}}, "Si_O_Si_bridges": 42, "oxygens_on_one_Si": 12, "O_O_bonds": 0}, "structure_from_the_learned_potentials": {"cell_angstrom": [10.5, 10.5, 30.0], "elements": "Si Si Si O Si O Si O O O O Si Si Si Si O O Si O Si Si O O Si O Si O O Si O O Si O Si O Si Si O Si Si Si O O O O O O O O Si O O O O Si O O O O O O O O O O O O O O O O O O Hf Hf O O O O O O O O O Hf O O O O O O O O Hf O O O Hf O Hf O O Hf O Hf Hf Hf O O O Hf O O Hf Hf O O Hf O O Hf Hf O O O Hf Hf O O Hf Hf O Hf O O O O Hf Hf O O Hf O O Ac O O O O O Ac Sn O O Sn O O Sn Ac O Sn O Ac O O O", "tags": "1011110001110111010111011010011010000100011100000101010010010000010101112111121121112221222121112212112211222222221122221121211112112121121212211111111111111111111111", "positions_angstrom": [[4.932, 7.818, 15.436], [4.583, 10.281, 6.365], [4.47, 6.407, 10.662], [0.016, 4.531, 10.8], [0.356, 8.794, 12.321], [8.058, 3.865, 10.369], [7.96, 3.932, 8.75], [3.571, 0.845, 5.607], [2.392, 4.998, 7.869], [5.737, 0.654, 11.365], [5.736, 7.077, 9.846], [9.85, 8.932, 15.135], [2.43, 1.911, 6.124], [4.252, 0.109, 11.368], [4.061, 3.506, 10.278], [3.254, 0.682, 10.187], [4.439, 0.126, 7.968], [1.169, 3.465, 11.157], [9.932, 1.533, 7.623], [9.031, 4.921, 11.245], [9.872, 1.112, 11.376], [4.358, 6.29, 12.238], [4.771, 2.489, 9.145], [3.395, 9.08, 12.935], [4.782, 4.9, 10.037], [3.667, 1.329, 8.769], [3.012, 6.694, 9.994], [2.744, 3.464, 5.696], [8.448, 7.494, 6.922], [9.924, 8.345, 13.586], [4.161, 8.941, 11.47], [3.612, 7.319, 6.652], [6.259, 6.985, 15.018], [7.721, 10.218, 6.183], [0.664, 5.128, 6.003], [2.115, 6.365, 8.7], [6.062, 6.389, 8.39], [8.939, 0.812, 10.031], [2.249, 4.91, 6.244], [8.604, 1.15, 8.477], [9.87, 1.815, 6.019], [2.446, 3.634, 10.158], [10.463, 8.154, 10.871], [8.638, 4.646, 12.752], [9.361, 3.34, 5.682], [0.924, 1.578, 5.554], [7.606, 2.42, 8.292], [9.434, 7.773, 8.2], [8.337, 8.736, 5.881], [9.905, 7.206, 9.673], [4.711, 6.505, 7.53], [4.364, 3.122, 11.807], [7.852, 10.403, 7.796], [0.116, 10.354, 12.045], [9.651, 4.77, 6.426], [9.295, 4.494, 7.998], [0.615, 6.305, 9.17], [6.132, 10.405, 5.838], [3.072, 6.178, 5.596], [8.988, 1.81, 12.525], [4.128, 8.732, 6.066], [7.008, 7.414, 7.615], [8.808, 6.131, 6.091], [6.715, 4.896, 8.38], [2.352, 7.602, 7.662], [1.889, 8.476, 12.811], [8.712, 0.802, 5.44], [4.295, 8.684, 14.217], [2.51, 1.845, 7.751], [0.572, 2.013, 10.801], [8.784, 8.122, 16.127], [1.48, 3.731, 12.693], [8.634, 1.677, 24.487], [3.16, 7.005, 20.395], [8.301, 10.288, 20.378], [5.351, 8.601, 16.812], [4.37, 10.227, 18.926], [8.604, 3.428, 22.532], [0.668, 1.822, 17.075], [3.843, 4.158, 16.112], [0.95, 8.663, 24.56], [2.193, 6.976, 18.52], [9.782, 5.104, 20.937], [9.521, 3.458, 18.897], [4.758, 5.165, 23.017], [8.638, 8.67, 24.496], [8.601, 10.417, 22.54], [1.995, 5.3, 20.563], [5.878, 3.419, 22.72], [3.388, 1.67, 24.499], [8.607, 6.928, 22.531], [4.236, 1.751, 20.666], [0.634, 6.922, 22.731], [3.245, 3.655, 20.438], [6.883, 10.4, 18.605], [6.601, 3.29, 19.083], [3.39, 8.661, 24.487], [7.348, 6.919, 24.113], [1.637, 3.045, 19.407], [10.014, 5.174, 23.018], [7.567, 2.245, 15.821], [1.989, 8.578, 20.559], [7.343, 3.423, 24.113], [3.355, 6.899, 22.539], [8.556, 6.946, 20.336], [3.111, 10.218, 20.464], [10.014, 8.668, 23.03], [3.349, 10.422, 22.542], [3.35, 3.41, 22.533], [3.388, 5.156, 24.493], [10.015, 1.671, 23.025], [0.947, 1.672, 24.555], [0.945, 5.171, 24.551], [7.346, 10.421, 24.121], [5.759, 8.67, 18.811], [4.879, 1.95, 17.251], [0.626, 3.421, 22.734], [2.099, 10.417, 24.13], [6.199, 8.666, 24.544], [0.628, 10.418, 22.747], [8.226, 3.31, 20.462], [5.957, 5.22, 19.124], [6.193, 5.17, 24.542], [1.652, 0.364, 19.332], [8.635, 5.178, 24.483], [3.359, 5.801, 17.391], [5.659, 1.423, 19.058], [7.148, 1.487, 20.637], [7.336, 5.251, 20.566], [2.098, 6.913, 24.124], [2.304, 2.956, 16.88], [4.557, 8.592, 20.843], [4.758, 1.67, 23.022], [9.66, 8.661, 20.879], [6.196, 1.676, 24.546], [9.71, 1.687, 20.897], [4.62, 6.83, 18.835], [4.766, 8.665, 23.02], [0.145, 1.632, 18.965], [5.873, 10.42, 22.736], [1.536, 4.752, 17.453], [2.098, 3.417, 24.121], [5.88, 6.915, 22.722], [4.608, 5.195, 20.918], [0.563, 8.714, 18.21], [4.042, 4.236, 18.681], [5.601, 3.432, 14.178], [8.855, 5.02, 15.801], [7.228, 6.91, 18.421], [6.21, 5.046, 17.051], [6.675, 2.582, 12.215], [7.27, 0.199, 15.533], [9.907, 6.62, 18.848], [8.757, 6.327, 10.436], [5.836, 3.312, 16.115], [7.189, 8.548, 20.347], [1.651, 3.277, 15.151], [0.457, 4.938, 19.23], [9.798, 3.266, 14.634], [3.68, 6.801, 15.75], [7.674, 6.45, 16.341], [9.232, 10.464, 15.104], [3.476, 4.612, 13.648], [9.455, 0.014, 18.775], [0.75, 8.889, 15.905], [3.443, 0.24, 12.827]]}, "structure_after_r2SCAN": {"cell_angstrom": [10.5, 10.5, 30.0], "elements": "Si Si Si O Si O Si O O O O Si Si Si Si O O Si O Si Si O O Si O Si O O Si O O Si O Si O Si Si O Si Si Si O O O O O O O O Si O O O O Si O O O O O O O O O O O O O O O O O O Hf Hf O O O O O O O O O Hf O O O O O O O O Hf O O O Hf O Hf O O Hf O Hf Hf Hf O O O Hf O O Hf Hf O O Hf O O Hf Hf O O O Hf Hf O O Hf Hf O Hf O O O O Hf Hf O O Hf O O Ac O O O O O Ac Sn O O Sn O O Sn Ac O Sn O Ac O O O", "tags": "1011110001110111010111011010011010000100011100000101010010010000010101112111121121112221222121112212112211222222221122221121211112112121121212211111111111111111111111", "positions_angstrom": [[5.1, 7.645, 15.202], [4.583, 10.281, 6.365], [4.471, 6.402, 10.714], [-0.024, 4.4, 10.629], [0.379, 8.656, 12.272], [8.033, 3.855, 10.373], [7.96, 3.932, 8.75], [3.571, 0.845, 5.607], [2.392, 4.998, 7.869], [5.72, 0.391, 11.208], [5.725, 7.026, 9.864], [9.724, 8.582, 15.009], [2.43, 1.911, 6.124], [4.199, -0.045, 11.259], [4.088, 3.439, 10.312], [3.205, 0.642, 10.155], [4.439, 0.126, 7.968], [1.162, 3.428, 11.097], [9.932, 1.533, 7.623], [9.053, 4.884, 11.205], [9.97, 1.009, 11.359], [4.289, 6.37, 12.308], [4.771, 2.489, 9.145], [3.421, 8.848, 12.79], [4.847, 4.83, 10.298], [3.667, 1.329, 8.769], [3.021, 6.598, 10.003], [2.744, 3.464, 5.696], [8.448, 7.494, 6.922], [9.881, 8.098, 13.458], [4.069, 8.779, 11.273], [3.612, 7.319, 6.652], [6.358, 6.682, 14.885], [7.721, 10.218, 6.183], [0.664, 5.128, 6.003], [2.115, 6.365, 8.7], [6.062, 6.389, 8.39], [8.953, 0.837, 10.057], [2.249, 4.91, 6.244], [8.604, 1.15, 8.477], [9.87, 1.815, 6.019], [2.487, 3.638, 10.197], [10.514, 8.112, 10.803], [8.79, 4.612, 12.742], [9.361, 3.34, 5.682], [0.924, 1.578, 5.554], [7.606, 2.42, 8.292], [9.434, 7.773, 8.2], [8.337, 8.736, 5.881], [9.906, 7.171, 9.633], [4.711, 6.505, 7.53], [4.379, 2.828, 11.779], [7.852, 10.403, 7.796], [0.133, 10.226, 12.073], [9.651, 4.77, 6.426], [9.295, 4.494, 7.998], [0.613, 6.264, 9.152], [6.132, 10.405, 5.838], [3.072, 6.178, 5.596], [9.145, 1.725, 12.555], [4.128, 8.732, 6.066], [7.008, 7.414, 7.615], [8.808, 6.131, 6.091], [6.715, 4.896, 8.38], [2.352, 7.602, 7.662], [1.888, 8.296, 12.81], [8.712, 0.802, 5.44], [4.438, 8.516, 14.034], [2.51, 1.845, 7.751], [0.705, 1.899, 10.847], [8.82, 7.684, 16.076], [1.363, 3.83, 12.648], [8.723, 1.3, 24.302], [3.202, 6.587, 20.242], [8.485, 9.965, 20.223], [5.749, 8.692, 16.407], [4.539, 9.836, 18.772], [8.693, 3.05, 22.347], [0.687, 1.571, 16.886], [3.892, 3.94, 15.938], [1.039, 8.286, 24.375], [2.114, 6.374, 18.459], [9.872, 4.757, 20.732], [9.598, 3.116, 18.754], [4.848, 4.788, 22.831], [8.727, 8.292, 24.311], [8.69, 10.039, 22.355], [2.049, 4.894, 20.505], [5.968, 3.041, 22.535], [3.478, 1.292, 24.313], [8.696, 6.55, 22.346], [4.34, 1.386, 20.45], [0.723, 6.544, 22.546], [3.309, 3.298, 20.267], [7.018, 9.977, 18.345], [6.605, 2.957, 18.942], [3.479, 8.283, 24.302], [7.437, 6.541, 23.928], [1.71, 2.697, 19.279], [10.103, 4.796, 22.833], [7.163, 1.472, 16.423], [2.116, 8.226, 20.329], [7.432, 3.046, 23.928], [3.444, 6.522, 22.353], [8.658, 6.552, 20.17], [3.214, 9.872, 20.266], [10.103, 8.291, 22.844], [3.438, 10.045, 22.357], [3.439, 3.032, 22.348], [3.477, 4.779, 24.308], [10.104, 1.294, 22.84], [1.036, 1.294, 24.37], [1.034, 4.794, 24.365], [7.435, 10.043, 23.936], [5.859, 8.238, 18.86], [4.525, 1.692, 17.23], [0.716, 3.044, 22.549], [2.188, 10.039, 23.945], [6.288, 8.289, 24.359], [0.717, 10.041, 22.562], [8.303, 2.969, 20.275], [5.986, 4.885, 18.992], [6.282, 4.792, 24.357], [1.78, 0.041, 19.13], [8.724, 4.8, 24.298], [3.408, 5.451, 17.197], [5.719, 1.095, 18.872], [7.21, 1.085, 20.378], [7.413, 4.889, 20.389], [2.187, 6.535, 23.938], [2.47, 2.451, 16.633], [4.66, 8.199, 20.665], [4.847, 1.293, 22.837], [9.776, 8.288, 20.655], [6.285, 1.298, 24.36], [9.764, 1.278, 20.699], [4.637, 6.558, 18.627], [4.855, 8.287, 22.835], [0.251, 1.315, 18.761], [5.962, 10.042, 22.551], [1.607, 4.295, 17.157], [2.187, 3.04, 23.936], [5.969, 6.538, 22.537], [4.692, 4.86, 20.743], [0.66, 8.344, 18.063], [4.072, 3.998, 18.542], [5.846, 2.988, 14.159], [8.912, 4.594, 15.861], [7.217, 6.598, 18.301], [6.211, 4.676, 16.925], [6.793, 2.276, 11.978], [7.316, -0.458, 16.294], [9.906, 6.221, 18.635], [8.781, 6.301, 10.436], [5.739, 2.909, 16.067], [7.282, 8.252, 20.27], [2.064, 2.52, 14.815], [0.593, 4.617, 18.984], [10.109, 3.153, 14.35], [3.877, 6.801, 15.846], [7.695, 6.01, 16.208], [8.755, 9.949, 14.977], [3.623, 4.304, 13.489], [9.552, -0.32, 18.546], [0.608, 8.791, 15.74], [3.448, 0.006, 12.747]]}, "run_times": ["melt and quench of 2 cells with the learned potential PET-MAD, 64 runs (166 atoms): 2,729 to 7,114 s each on 4 vCPUs (AMD EPYC, Intel Xeon).", "r²SCAN relaxation, 127 runs (166 atoms): 375 to 3,554 s each on 16 vCPUs (AMD EPYC, Intel Xeon).", "HSE06 single point, 3 runs (166 atoms): 745 to 1,917 s each on 16 vCPUs (AMD EPYC, Intel Xeon)."]}